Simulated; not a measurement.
{"formula": "SrNiO3", "space_group": "Pm-3m", "property": "electric field gradients and quadrupole couplings", "method": {"name": "r²SCAN+U (U = 2.4 eV on Ni)", "program": "dft", "known_error": "In our tests on 74 crystals, none a known magnet or with a U, 83 quadrupole couplings lay typically 10% from the measured ones, but small ones can be far off, and in four salts with nearly degenerate d orbitals Fe's Mössbauer splittings were mostly 1.6 to 3 times too large."}, "notes": ["The gradients are for atoms at rest. Vzz is the tensor's principal value of largest size. A coupling is the size of eQVzz/h, for the isotope's tabulated quadrupole moment Q (Stone, IAEA, INDC(NDS)-0833, 2021).", "The gradients are those of the magnetic state, whose order, uneven filling of the orbitals or slight distortion can give a site a gradient or an asymmetry that the structure's symmetry forbids. Where it makes a site's atoms differ, the largest is given. An NQR line leaves out the hyperfine field of that order, which would split it.", "The remaining notes are on the crystal's structure and ground state.", "r²SCAN+U can choose the wrong magnetic order, or give one to a crystal that really has none."], "caution": "The crystal's structure or ground state is in some doubt; see the notes after the results.", "structure": {"cell": {"a": 3.832}, "sites": [["Sr", "1a", 0, 0, 0], ["Ni", "1b", 0.5, 0.5, 0.5], ["O", "3c", 0, 0.5, 0.5]], "relaxed_in": "r²SCAN+U (U = 2.4 eV on Ni)", "starting_structure": "a calculated one from the Materials Project"}, "values": {"sites": {"Sr": {"Vzz_1e21_V_per_m2": 0.0}, "Ni": {"Vzz_1e21_V_per_m2": 0.0}, "O": {"Vzz_1e21_V_per_m2": 14.7, "asymmetry": 0.0, "Vzz_axis": "along ⟨100⟩ (towards a neighbouring Ni)", "isotope": "17O", "quadrupole_coupling_size_MHz": 9.12, "highest_NQR_line_MHz": 2.74}}}, "ground_state": {"method": "r²SCAN+U", "program": "dft", "energy_above_hull_meV_per_atom": 147, "magnetic_order": "ferrimagnetic"}, "notes_on_the_results": {"notes": ["Among the atoms of O, Vzz lies along 3 different directions.", "By Löwdin's projections, O's p orbital along the axis of Vzz holds 1.42 electrons, and the two across it 1.73 each on average. These counts move charge from anions to cations, so they compare only between sites with like neighbours, and to about 0.03 electron. In our tests such counts followed large changes of a gradient, but not always those of about 10%.", "The remaining notes are on the crystal's structure and ground state.", "The crystal lies 147 meV per atom above another structure of this formula, one from our own calculations in space group Pnma.", "The electrons with a U may settle in several states, and this is the lowest that a search found in this cell.", "The crystal comes out as a metal with its U, which suits insulators: a U favours moments, and an order of charges or orbitals that would open a gap can be missed."]}, "run_times": {"this_property": ["r²SCAN+U single point with electric field gradients, 2 runs (5 atoms, spin-polarised): 28 s (3,456 k-points) and 35 s (6,750 k-points) on 4 vCPUs (AMD EPYC).", "r²SCAN+U single point (5 atoms, 1,458 k-points, spin-polarised): 18 s on 4 vCPUs (AMD EPYC).", "Together these used 5.4 vCPU-minutes."]}}